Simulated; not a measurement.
{"property": "formation energy and charge levels of a defect in a 2D semiconductor or insulator", "host": "monolayer SnSe₂ (1T)", "formula": "SnSe2", "defect": "an interstitial of Fe inside the layer", "symbol": "Fe_i", "series": ["Interstitials in monolayer SnSe₂, with what is put in changing", "Monolayers with Fe as an interstitial, with the host changing"], "method": "Plane-wave PAW DFT in our DFT code, on a free-standing monolayer that repeats only in its plane, with no symmetry and no vibrations. r²SCAN+rVV10 made 101 rough relaxations in a cell of 36 sites at one k-point, from different sites, remade bonds, random moves and net spins, and from the lowest neutral shapes among 120 relaxations in a learned potential. The search had no starts from the learned potential PET-MAD. In 3,051 other cases its starts gave a neutral form over 0.1 eV (4% of a typical gap) below the other first starts' in 1.0%, and such a form of another defect in 2.4%. That test covered only neutral states. r²SCAN+rVV10 relaxed the lowest few at each charge in the main cell of 108 sites at Γ, and HSE06, which has no dispersion here, relaxed the lowest few of those, and each charge's shape at the next. r²SCAN+rVV10 also tried HSE06's lowest. rev-vdW-DF2 relaxed only r²SCAN+rVV10's lowest, or failing that HSE06's. Each of these three functionals has its own lattice, which is held. Forces were brought under 0.025 eV/Å. The charges from −2 to +2 were tried. The screened hybrid is a single point on HSE06's structure. It is r²SCAN with a share of exact exchange that follows the sheet's calculated screening, from 10% at short range to 100% at long range. Spin–orbit coupling is only in the values that name it, which are single points with any moment along the normal. Each listed charge's lowest state in the main cell was tested by our DFT code's search for lower electronic states. A charged cell is corrected to a lone defect by our own form of the dielectric-slab correction (after Komsa and others, Phys. Rev. X 4, 031044), with r²SCAN+rVV10's static polarisabilities and the far atoms' potentials. VASP 6.6.1 repeated r²SCAN+rVV10's structures as single points.", "lab_check_and_known_error": "This kind missed its lab check for levels, sites and ionisation energies, and passed it for the type of doping. The levels were measured by tunnelling in Mo and W dichalcogenides on substrates, while these sheets are free, and are themselves uncertain by 0.1 to 0.35 eV. With spin–orbit shifts added, HSE06's one-electron levels missed 21 measured depths by 0.30 eV on average (14% of the gap, against a mark of 10%), mostly by being shallower, and ordered 87% of clearly different pairs rightly. Its charge transition levels missed 12 by 0.29 eV (15%), the screened hybrid's by 0.27 (14%), and both ordered only 55% rightly. HSE06 had the measured type of doping in 24 of 26 cases, and the site, shape or spin in 10 of 14, some of them measured on thicker crystals, and two hosts' ionisation energies missed by 3% on average. Before doubtful measurements were set aside those were 25 of 29, 10 of 15 and, for three hosts, 6%. No formation energy was checked against a measurement. In r²SCAN+rVV10, and mostly in Mo and W dichalcogenides, a cell about twice as large moved formation energies and levels by 0.02 eV on average (under 1% of the mean energy or gap), though a shallow carrier's can move by 0.2. In that functional VASP repeated 49 formation energies to 0.02 eV on average (0.7% of their mean size), and 99 levels to under 0.01 eV (0.3% of the gap). In 59 cases from across this kind, a search with three times the starts found an HSE06 state that was over 0.1 eV lower (4% of a typical gap) at 10 of 195 charges, by up to 0.85 eV, though at none in a Mo or W dichalcogenide.", "definitions": "A defect counts as named while its guests stay near their sites and no other atom leaves its own by most of a bond. Other defects of the same atoms, such as swaps, weren't searched in full. Charge transition levels are thermodynamic, between the lowest shapes and spins found at each charge, and include the weakly screened energy of charging a sheet in vacuum. Of the band gaps, only the screened hybrid's and G₀W₀'s have that energy too, so a level just beyond another method's edge (a negative depth) can be inside a free sheet's gap. The screened hybrid's depths can be a few tenths of an eV too large, as its gap is mostly wider than G₀W₀'s and lacks spin–orbit coupling. A substrate or a dielectric would narrow the gap, and make donors and acceptors shallower. A carrier spreads over the cell if its mean weight on the outer half of the atoms is over 60% of that on all. A charge that is only such a carrier isn't counted, and a method that doesn't hold a charge has no value for its levels. A defect that is positive at mid-gap acts as a donor, and one that is negative as an acceptor, while a neutral one may still be a deep trap. There two charges are given where a level lies within 0.1 eV, and a neutral defect's spread carrier counts as given up. The screening length is 2π times the in-plane polarisability. One-electron levels are Kohn–Sham eigenvalues above that method's valence band, aligned by the far atoms with no charge correction. They're among the ten bands on either side of the last filled one, less those that spread over the cell. Without spin or spin–orbit coupling each holds two electrons. HSE06's solid reservoirs have r²SCAN+rVV10's cells, which are scaled to its own minimum unless they hold layers, chains or molecules. In a limit that is rich in one of the host's elements, the monolayer sets the other's, and no further compound is considered. A method in which the monolayer is unstable against its elements has no such limits. Heights count from the bent sheet, and nearest atoms are in Å from the defect's middle, with z along the normal. Moments are Hirshfeld's. A small v is a vacancy.", "notes": ["The functionals differ over magnetic metals, and HSE06 suits them least, so formation energies from metallic Fe are less sure, though the levels don't rest on that. In HSE06, r²SCAN+rVV10 and rev-vdW-DF2 that metal has 2.9, 2.6 and 2.1 μB, and a cohesion of 3.3, 4.9 and 5.0 eV an atom.", "In HSE06 and r²SCAN+rVV10 neutral Fe_i is metastable, since the same atoms are lower as another defect, which is described at the end. No barrier between them was calculated, and no other neutral value is of that form.", "Fe_i(+1) is counted, in r²SCAN+rVV10 and the runs that start from it, with another shape. There: One Fe lies 1.06 Å from the sheet's middle plane, in line with a site of Se on the sheet's far side along the normal, with 4 Se at 2.38 (×2), 2.40 and 2.74 Å and 3 Sn at 2.63 and 2.67 (×2) Å.", "Fe_i(0) is counted, in r²SCAN+rVV10 and the runs that start from it, with another shape. There: One Fe lies 0.41 Å from the sheet's middle plane, in line with a site of Se on the sheet's far side along the normal, with 4 Se at 2.29 and 2.54 (×3) Å and 3 Sn at 2.52 Å.", "Fe_i(0) has another spin within 0.05 eV in HSE06, so its spin is undecided.", "Fe_i(0) has opposed moments in HSE06, which favours them, so it may be a broken-symmetry stand-in for the true spin state. Its largest moment is 2.8 μB there, and 2.4 in r²SCAN+rVV10.", "At the charge -1, HSE06 didn't hold a further electron at the defect.", "In HSE06 the level to the charge -2 lies well inside the conduction band, and isn't listed."], "host_values": {"lattice_constants_Å": {"HSE06": [3.823], "r²SCAN+rVV10": [3.815], "rev-vdW-DF2": [3.848]}, "bonds_in_HSE06_Å": {"Sn–Se": [2.7]}, "band_gap_eV": {"HSE06": 1.52, "screened hybrid": 2.36, "r²SCAN+rVV10": 1.1, "rev-vdW-DF2": 0.71, "r²SCAN+rVV10 with spin–orbit coupling": 1.08, "G₀W₀ from r²SCAN, on HSE06's structure": 2.19}, "valence_band_from_the_vacuum_eV": {"HSE06": -6.58, "screened hybrid": -7.05, "r²SCAN+rVV10": -6.34, "rev-vdW-DF2": -6.17, "r²SCAN+rVV10 with spin–orbit coupling": -6.29}, "static_screening_length_in_r²SCAN+rVV10_Å": 57.8, "carriers_trapped_by_the_perfect_sheet": {"about": "In the same cells and methods, the sheet with no defect was searched for a pair of holes or of electrons that traps itself, from joined atoms and broken bonds, and in HSE06 for a single carrier, from a few distortions. A positive depth means that they are lower trapped than in the band, and a negative one that the state is metastable. No barrier to trapping was calculated, and none of this was checked against a measurement.", "states": [{"carriers": "two holes", "structure_in_HSE06": "Of the host's atoms, these have drawn together: Se–Se from 3.82 to 2.39 Å. Of the host's atoms, these have drawn apart: Se–Sn from 2.70 to 3.85 Å (×2). The sheet bends by 0.2 Å across the cell.", "transition": "(+2/0)", "above_the_valence_band_eV": {"HSE06": -0.08, "screened hybrid": 0.24, "r²SCAN+rVV10": -0.44}}]}, "formation_energy_eV_per_formula_unit": {"HSE06": -1.22, "r²SCAN+rVV10": -1.11, "rev-vdW-DF2": -0.81}}, "formation_energy_when_neutral_eV": {"caution": "Some of these results are doubtful; see the notes after them.", "from bcc Fe": {"HSE06": 0.78, "r²SCAN+rVV10": 1.01, "rev-vdW-DF2": 0.54, "r²SCAN+rVV10 in VASP": 1.03}, "notes_on_the_results": {"caution": ["At the charge 0, r²SCAN+rVV10 has another shape or spin than HSE06, and rev-vdW-DF2 starts from that. At the charge 0 the same atoms were 1.0 eV lower as another defect, in HSE06, which isn't counted."]}}, "energy_released_as_the_free_neutral_atom_joins_the_sheet_eV": {"HSE06": 2.56, "r²SCAN+rVV10": 3.87, "rev-vdW-DF2": 4.49}, "charge_with_the_Fermi_level_at_mid_gap": {"HSE06": "+1", "screened hybrid": "+1", "r²SCAN+rVV10": "+1 or 0", "rev-vdW-DF2": "0"}, "charges_stable_within_the_gap": {"HSE06": [2, 1, 0], "screened hybrid": [2, 1, 0]}, "charge_transition_levels": [{"transition": "(+2/+1)", "caution": "Some of these results are doubtful; see the notes after them.", "from_the_vacuum_eV": {"HSE06": -6.08, "screened hybrid": -6.3, "r²SCAN+rVV10": -6.5, "rev-vdW-DF2": -6.77, "r²SCAN+rVV10 with spin–orbit coupling": -6.5, "r²SCAN+rVV10 in VASP": -6.5}, "above_the_valence_band_eV": {"HSE06": 0.49, "screened hybrid": 0.74, "r²SCAN+rVV10": -0.17, "rev-vdW-DF2": -0.6, "r²SCAN+rVV10 with spin–orbit coupling": -0.2}, "below_the_conduction_band_eV": {"HSE06": 1.03, "screened hybrid": 1.62, "r²SCAN+rVV10": 1.27, "rev-vdW-DF2": 1.31, "r²SCAN+rVV10 with spin–orbit coupling": 1.28}, "notes_on_the_results": {"caution": ["At the charge +1, r²SCAN+rVV10 has another shape or spin than HSE06, and rev-vdW-DF2 starts from that."]}}, {"transition": "(+1/0)", "caution": "Some of these results are doubtful; see the notes after them.", "from_the_vacuum_eV": {"HSE06": -5.56, "screened hybrid": -5.7, "r²SCAN+rVV10": -5.78, "rev-vdW-DF2": -6.03, "r²SCAN+rVV10 with spin–orbit coupling": -5.77, "r²SCAN+rVV10 in VASP": -5.79}, "above_the_valence_band_eV": {"HSE06": 1.02, "screened hybrid": 1.35, "r²SCAN+rVV10": 0.56, "rev-vdW-DF2": 0.14, "r²SCAN+rVV10 with spin–orbit coupling": 0.53}, "below_the_conduction_band_eV": {"HSE06": 0.5, "screened hybrid": 1.01, "r²SCAN+rVV10": 0.55, "rev-vdW-DF2": 0.57, "r²SCAN+rVV10 with spin–orbit coupling": 0.55}, "notes_on_the_results": {"caution": ["At the charge +1, r²SCAN+rVV10 has another shape or spin than HSE06, and rev-vdW-DF2 starts from that. At the charge 0, r²SCAN+rVV10 has another shape or spin than HSE06, and rev-vdW-DF2 starts from that. At the charge 0 the same atoms were 1.0 eV lower as another defect, in HSE06, which isn't counted."]}}], "agreement_of_the_methods": "HSE06, r²SCAN+rVV10 and rev-vdW-DF2 agree on the sign of the formation energy from the elements, and span 0.47 eV, or 47% of the largest. HSE06, screened hybrid, r²SCAN+rVV10 and rev-vdW-DF2 disagree on its charge at mid-gap, though a level lies close to there. From the vacuum, the 4 functionals' (+2/+1) levels span 0.69 eV, or 45% of HSE06's gap. From the vacuum, the 4 functionals' (+1/0) levels span 0.47 eV, or 31% of HSE06's gap.", "states": [{"charge": 2, "method": "HSE06", "net_spin_μB": 4, "structure": "One Sn lies 1.25 Å along the normal and 0.51 Å sideways from a site of Sn, with 4 Se at 2.50 (×2), 2.56 and 2.67 Å and 1 Fe at 2.82 Å. From it, that site's other neighbours are 2 Se at 4.27 Å. One Fe lies 1.21 Å along the normal and 0.66 Å sideways from a site of Sn, with 4 Se at 2.40 (×2), 2.56 and 2.73 Å and 1 Sn at 2.82 Å. The sheet bends by 0.4 Å across the cell.", "largest_moments_μB": ["Fe 3.55", "Se 0.07", "Se 0.07", "Se 0.06"], "Bader_charges_e": ["Sn +1.25", "Fe +0.95"], "one_electron_levels_in_the_gap_eV": {"HSE06": [], "r²SCAN+rVV10 with spin–orbit coupling": ["0.85: empty", "0.89: empty"]}, "charge_correction_eV": 2.24, "nearest_atoms": ["Sn -0.49 0.28 1.30", "Fe 0.53 -0.31 -1.26", "Se -1.68 0.97 -0.99", "Se 1.72 -0.99 1.10", "Se -0.17 -2.51 -1.91", "Se 2.09 1.40 -1.91", "Se -2.23 -1.34 2.05", "Se 0.05 2.60 2.05", "Sn 3.90 0.14 -0.41", "Sn 1.83 -3.45 -0.41", "Sn -3.99 -0.04 0.36", "Sn -1.96 3.47 0.36", "Se 3.73 -2.15 -1.82", "Se -3.85 2.22 1.80", "Sn 1.97 3.44 -0.07", "Sn -1.99 -3.43 -0.08"]}, {"charge": 1, "method": "HSE06", "net_spin_μB": 3, "structure": "One Fe lies 1.34 Å from the sheet's middle plane, in a hollow, with 4 Se at 2.40 (×2), 2.47 and 2.81 Å and 3 Sn at 2.59 and 2.90 (×2) Å. Of the host's atoms, these have drawn apart: Se–Sn from 2.70 to 3.36 Å (×2).", "largest_moments_μB": ["Fe 3.16", "Sn -0.12", "Se 0.11", "Se -0.09", "Se -0.06"], "Bader_charges_e": ["Fe +0.74"], "one_electron_levels_in_the_gap_eV": {"HSE06": ["0.14: down, filled, 63% on Se, 31% on Fe, 7% on Sn", "0.28: down, filled, 67% on Se, 18% on Sn, 15% on Fe"], "r²SCAN+rVV10 with spin–orbit coupling": ["0.09: filled", "0.24: filled", "0.34: filled"]}, "charge_correction_eV": 0.56, "nearest_atoms": ["Fe 0.00 0.00 -1.43", "Se 0.61 2.28 -1.88", "Se -1.67 -1.67 -1.88", "Se 2.12 -1.22 -1.76", "Sn -1.81 1.05 0.09", "Se 0.38 -0.22 1.35", "Sn 0.32 -2.55 -0.09", "Sn 2.37 1.00 -0.09", "Se -3.57 2.06 -1.63"], "next_states_found": [{"higher_by_eV": {"HSE06": 0.04}, "net_spin_μB": 3, "structure": "One Sn lies 1.24 Å along the normal and 0.52 Å sideways from a site of Sn, with 4 Se at 2.49 (×2), 2.57 and 2.67 Å and 1 Fe at 2.81 Å. From it, that site's other neighbours are 2 Se at 4.27 Å. One Fe lies 1.21 Å along the normal and 0.65 Å sideways from a site of Sn, with 4 Se at 2.39 (×2), 2.56 and 2.72 Å and 1 Sn at 2.81 Å. The sheet bends by 0.4 Å across the cell."}, {"higher_by_eV": {"HSE06": 0.05}, "net_spin_μB": 3, "structure": "One Fe lies 1.13 Å from the sheet's middle plane, in line with a site of Se on the sheet's far side along the normal, with 4 Se at 2.34, 2.48 (×2) and 2.70 Å and 3 Sn at 2.62 (×2) and 2.92 Å. Of the host's atoms, these have drawn apart: Se–Sn from 2.70 to 3.19 Å and Se–Sn from 2.70 to 3.20 Å."}]}, {"charge": 0, "method": "HSE06", "net_spin_μB": 2, "structure": "One Fe lies 0.89 Å from the sheet's middle plane, in a hollow, with 4 Se at 2.37, 2.54 (×2) and 2.57 Å and 3 Sn at 2.55 (×2) and 2.91 Å. Of the host's atoms, these have drawn apart: Se–Sn from 2.70 to 3.19 Å (×2) and Se–Sn from 2.70 to 3.22 Å (×2).", "largest_moments_μB": ["Fe 2.84", "Se -0.14", "Sn -0.13", "Sn -0.13", "Se -0.06", "Se -0.06"], "Bader_charges_e": ["Fe +0.62"], "one_electron_levels_in_the_gap_eV": {"HSE06": ["0.05: up, filled, 91% on Se, 8% on Sn", "0.19: up, filled, 87% on Se, 8% on Sn, 5% on Fe", "0.20: down, filled, 58% on Se, 35% on Fe, 7% on Sn", "0.50: down, filled, 63% on Se, 19% on Sn, 18% on Fe", "0.63: down, filled, 70% on Se, 21% on Sn, 10% on Fe"], "r²SCAN+rVV10 with spin–orbit coupling": ["0.05: filled", "0.13: filled", "0.25 (×2): filled", "0.50: filled", "0.55: filled"]}, "nearest_atoms": ["Fe 0.00 0.00 -0.86", "Se 0.00 2.16 -1.83", "Se 1.79 -1.64 -1.63", "Se -1.79 -1.64 -1.63", "Sn 2.09 0.95 0.26", "Sn -2.09 0.95 0.26", "Se 0.00 -0.54 1.65", "Sn 0.00 -2.75 0.09"], "next_states_found": [{"higher_by_eV": {"HSE06": 0.04}, "net_spin_μB": 4, "structure": "One Fe lies 1.38 Å from the sheet's middle plane, in a hollow, with 4 Se at 2.42 (×2), 2.51 and 2.88 Å and 3 Sn at 2.63 and 2.91 (×2) Å. Of the host's atoms, these have drawn apart: Se–Sn from 2.70 to 3.39 Å (×2)."}, {"higher_by_eV": {"HSE06": 0.07}, "net_spin_μB": 4, "structure": "One Sn lies 1.23 Å along the normal and 0.54 Å sideways from a site of Sn, with 4 Se at 2.49 (×2), 2.57 and 2.65 Å and 1 Fe at 2.83 Å. From it, that site's other neighbours are 2 Se at 4.28 Å. One Fe lies 1.22 Å along the normal and 0.67 Å sideways from a site of Sn, with 4 Se at 2.39 (×2), 2.57 and 2.71 Å and 1 Sn at 2.83 Å. The sheet bends by 0.4 Å across the cell."}]}], "lowest_neutral_shapes_of_the_search": [{"method": "r²SCAN+rVV10, roughly, in the small cell", "above_the_lowest_eV": 0.0, "net_spin_μB": 2, "structure": "One Fe lies 0.38 Å from the sheet's middle plane, in line with a site of Se on the sheet's far side along the normal, with 4 Se at 2.28 and 2.55 (×3) Å and 3 Sn at 2.50 Å."}, {"method": "r²SCAN+rVV10, roughly, in the small cell", "above_the_lowest_eV": 0.06, "net_spin_μB": 2, "structure": "One Fe lies 0.83 Å from the sheet's middle plane, in a hollow, with 4 Se at 2.30, 2.50, 2.52 and 2.58 Å and 3 Sn at 2.50 (×2) and 2.86 Å. Of the host's atoms, these have drawn apart: Se–Sn from 2.71 to 3.19 Å."}, {"method": "r²SCAN+rVV10, roughly, in the small cell", "above_the_lowest_eV": 0.47, "net_spin_μB": 4, "structure": "One Fe lies 1.15 Å from the sheet's middle plane, in line with a site of Se on the sheet's far side along the normal, with 4 Se at 2.34, 2.43 (×2) and 2.84 Å and 3 Sn at 2.65 (×2) and 2.81 Å. Of the host's atoms, these have drawn apart: Se–Sn from 2.71 to 3.18 Å."}], "the_same_neutral_atoms_as_another_defect": {"lower_by_eV": {"HSE06": 0.98, "r²SCAN+rVV10": 0.29}, "method": "HSE06", "net_spin_μB": 4, "structure": "One Sn lies 1.51 Å beyond the sheet's outer plane of atoms, in line with a site of Sn along the normal, with 3 Se at 2.71 Å and 1 Fe at 3.24 Å. One Fe lies 0.17 Å along the normal from a site of Sn, with 6 Se at 2.59 (×3), 2.87 (×2) and 2.93 Å and 1 Sn at 3.24 Å."}, "run_times": ["r²SCAN+rVV10 single point in our DFT code (36 atoms): 18 s on 4 vCPUs (AMD EPYC).", "r²SCAN+rVV10 rough relaxations of the search, up to eight in turn, in our DFT code, 22 runs (37 atoms): 113 to 1,300 s each on 4 vCPUs (AMD EPYC 9755).", "relaxations with a learned potential, and not DFT (37 atoms): 8 s on one shared H100.", "r²SCAN+rVV10 single point in our DFT code, 5 runs (108 to 109 atoms): 64 to 327 s each on 16 vCPUs (AMD EPYC, AMD EPYC 9755, Intel Xeon 6975P-C).", "r²SCAN+rVV10 relaxation in our DFT code, 15 runs (109 atoms): 286 to 1,201 s each on 16 vCPUs (AMD EPYC 9755, Intel Xeon 6975P-C).", "HSE06 single point in our DFT code (108 atoms): 14 s on one H200.", "HSE06 relaxation in our DFT code, 19 runs (109 atoms): 15 to 221 s each on one H100.", "r²SCAN+rVV10 search for a lower electronic state in our DFT code, 5 runs (109 atoms): 578 to 2,302 s each on 16 vCPUs (AMD EPYC 9755, Intel Xeon 6975P-C).", "HSE06 search for a lower electronic state in our DFT code, 6 runs (109 atoms): 55 to 143 s each on one H100.", "screened hybrid single point in our DFT code (108 atoms): 58 s on one H200.", "screened hybrid single point with a search for a lower electronic state in our DFT code, 3 runs (109 atoms): 201 to 214 s each on one H100.", "rev-vdW-DF2 single point in our DFT code (108 atoms): 47 s on 16 vCPUs (AMD EPYC).", "rev-vdW-DF2 relaxation with a search for a lower electronic state in our DFT code, 3 runs (109 atoms): 400 to 898 s each on 16 vCPUs (AMD EPYC 9755, Intel Xeon 6975P-C).", "r²SCAN+rVV10 spin–orbit single point in our DFT code (108 atoms): 20 s on one H200.", "r²SCAN+rVV10 spin–orbit single point with a search for a lower electronic state in our DFT code, 3 runs (109 atoms): 54 to 91 s each on one H100."]}